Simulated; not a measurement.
{"property": "binding energies and charge levels of a defect pair", "host": "monoclinic ZrO₂", "formula": "ZrO2", "space_group": "P2_1/c", "defect": "Ga on a site of Zr next to a vacancy of O", "symbol": "Ga_Zr–v_O", "method": "The defects' values and the gaps are calculated by DFT, and not measured. The main ones are the hybrid HSE06's, with PBE0's and r²SCAN's beside them where those were obtained. The program is the DFT code, a plane-wave PAW code, at 420 eV, with one mean-value k-point in each supercell. In every functional the cell is held at r²SCAN's lattice, and the host's sites and the distances between them are r²SCAN's. At each charge r²SCAN relaxed many starts in the small cell (sites, bonds made or broken, spins and random moves), and the best of those in the main cell. HSE06 then relaxed the best few at the charges that might be stable, with further starts where a carrier might settle on one atom. PBE0, whose gap is wider, relaxed HSE06's lowest states again. Charged cells have Kumagai and Oba's correction (Phys. Rev. B 89, 195205), by our own code, with the static permittivity. Band edges are the perfect crystal's in the same functional, a hybrid's from a coarse mesh plus r²SCAN's change to a fine one, and they aren't shifted to the measured gap. As a check of the size, r²SCAN's lowest structures were relaxed again in the large cell. There is no spin–orbit coupling, dispersion term or vibrational energy. Each run's spin is collinear and fixed. Open shells with no net spin were tried only on dangling bonds in a covalent crystal, or where some moments had turned over by themselves. Holes on separate anions were mostly tried only with parallel spins, so their net spin is undecided.", "known_error": "Against 60 measured levels of pairs, most of them in Si and none a deep one in an oxide, this method's HSE06 missed by 0.09 eV on average and by at most 0.42, so close levels or spins may be in the wrong order, and 14 of the 60 came out metastable or at or beyond a band's edge. Against 18 measured binding energies HSE06 missed by 0.21 eV on average and by at most 0.74, nearly always binding too strongly. Other functionals' values weren't checked against measurements. Levels in wide-gap oxides and nitrides are probably less sure, since they move with the share of exact exchange. The large cell moved about 95% of r²SCAN's levels and bindings by 0.09 eV or less, though it tends to move a layered host's further. Searching 61 defects again, with three times the random moves, found a lower state in HSE06 for 5 of them, by 0.2 to 0.5 eV, and at 7 of 183 stable charges.", "definitions": "The two parts are nearest neighbours of their kinds of site, and an interstitial lies beside its partner or on an atom beside it. A binding energy is the separate parts' energy less the pair's, so it's positive where they attract. At a fixed charge the parts share it in the cheapest way that their counted states allow, which may leave a hole (h⁺) or an electron (e⁻) to the crystal. At a given Fermi level each has its own stable charge, and electrons come and go at that level. A neutral defect is the lowest of its neutral state and its charged ones with their carriers given to the crystal, at the band's edge or self-trapped. Each charge has the lowest sites, shape and spin that were found for it, so a level may join states on unlike sites. Levels are thermodynamic. Stable charges, structures and unlabelled values are HSE06's. A level at or just beyond an edge is of a localised state, and may lie inside the real gap, above all where HSE06's is too narrow. Another functional's values are for the same charges, from its own valence band, and may lie outside its own gap. They're left out where no such state was obtained in it, or its lowest isn't counted. A state isn't counted if a carrier has over 30% of its weight spread on the far half of the atoms, so shallow, hydrogen-like levels are missing, and such a donor or acceptor shows as charged across the gap. Nor is one in which the host breaks down at an extreme charge, by joining its anions with more holes than the parts bring or by further atoms leaving their sites, though most that have a milder charge's shape do count, as do most pairs with v_O at +2. Such states weren't searched in full. A state's energy is its cell's less the perfect cell's, with its electrons exchanged at the valence band's top and no reservoir for its atoms. Its nearest atoms are in Å from its middle. An atom's moment is the spin in its share of the cell, which can be a neighbour's dangling bond's. A small v is a vacancy.", "notes_with_values_in_HSE06_unless_they_name_another_method": ["Some of these results are doubtful; see the notes after them."], "band_gap_eV": {"HSE06": 5.21, "PBE0": 5.97, "r2SCAN": 4.16}, "binding_energies": {"at_fixed_charge": [{"reaction": "Ga_Zr(0) + v_O(+2) → Ga_Zr–v_O(+2)", "binding_eV": {"HSE06": 0.89, "PBE0": 0.89, "r2SCAN": 0.88, "r2SCAN_in_the_large_cell": 0.86}}, {"reaction": "Ga_Zr(-1) + v_O(+2) → Ga_Zr–v_O(+1)", "binding_eV": {"HSE06": 1.2, "PBE0": 1.21, "r2SCAN": 1.17, "r2SCAN_in_the_large_cell": 1.17}}, {"reaction": "Ga_Zr(-1) + v_O(0) → Ga_Zr–v_O(-1)", "binding_eV": {"HSE06": 1.41, "PBE0": 1.42, "r2SCAN": 1.41, "r2SCAN_in_the_large_cell": 1.39}}, {"reaction": "Ga_Zr(-1) + v_O(-1) → Ga_Zr–v_O(-2)", "binding_eV": {"HSE06": 1.33, "PBE0": 1.34, "r2SCAN": 1.31, "r2SCAN_in_the_large_cell": 1.31}}, {"reaction": "Ga_Zr(-1) + v_O(-1) + e⁻ → Ga_Zr–v_O(-3)", "binding_eV": {"HSE06": 1.37}}], "by_fermi_level_in_HSE06": [{"fermi_level": "the host's own trapped hole's", "reaction": "Ga_Zr(+2) + v_O(+2) + 2 e⁻ → Ga_Zr–v_O(+2)", "doubt": "Undecided, since in HSE06 it would move by -1.5 eV with the rearranged states that aren't counted.", "binding_eV": {"HSE06": 0.5}}, {"fermi_level": "mid-gap", "reaction": "Ga_Zr(-1) + v_O(+2) → Ga_Zr–v_O(+1)", "binding_eV": {"HSE06": 1.2}}, {"fermi_level": "the conduction band's bottom", "reaction": "Ga_Zr(-1) + v_O(-1) + e⁻ → Ga_Zr–v_O(-3)", "binding_eV": {"HSE06": 1.37}}], "between_neutral_defects_in_HSE06": {"binding_eV": {"HSE06": 3.87}, "with_their_carriers_in_the_crystal": []}, "further_apart_in_r2SCAN": {"charge": 1, "about": "Some pairings beyond nearest neighbours, on the nearest pair's kinds of site, each relaxed once at its spin, with no search. A negative energy means that it's bound more strongly.", "pairings": [{"sites_apart_Å": 3.61, "energy_above_the_nearest_pair_eV": {"r2SCAN": 0.93}}, {"sites_apart_Å": 3.75, "energy_above_the_nearest_pair_eV": {"r2SCAN": 0.95}}, {"sites_apart_Å": 3.96, "energy_above_the_nearest_pair_eV": {"r2SCAN": 0.82}}, {"sites_apart_Å": 4.31, "energy_above_the_nearest_pair_eV": {"r2SCAN": 0.79}}, {"sites_apart_Å": 4.57, "energy_above_the_nearest_pair_eV": {"r2SCAN": 0.88}}, {"sites_apart_Å": 4.81, "energy_above_the_nearest_pair_eV": {"r2SCAN": 0.87}}, {"sites_apart_Å": 4.91, "energy_above_the_nearest_pair_eV": {"r2SCAN": 0.81}}, {"sites_apart_Å": 5.02, "energy_above_the_nearest_pair_eV": {"r2SCAN": 0.87}}]}}, "stable_charges_in_HSE06": [2, 1, -1, -2, -3], "charge_transition_levels": [{"transition": "(+2/+1)", "above_valence_band_eV": {"HSE06": 0.48, "PBE0": 0.86, "r2SCAN": -0.15, "r2SCAN_in_the_large_cell": -0.17}, "below_conduction_band_in_HSE06_eV": 4.73}, {"transition": "(+1/-1)", "above_valence_band_eV": {"HSE06": 3.74, "PBE0": 4.12, "r2SCAN": 2.98, "r2SCAN_in_the_large_cell": 2.98}, "below_conduction_band_in_HSE06_eV": 1.47}, {"transition": "(-1/-2)", "above_valence_band_eV": {"HSE06": 5.05, "PBE0": 5.45, "r2SCAN": 4.24, "r2SCAN_in_the_large_cell": 4.23}, "below_conduction_band_in_HSE06_eV": 0.16}, {"transition": "(-2/-3)", "above_valence_band_eV": {"HSE06": 5.17, "PBE0": 5.57, "r2SCAN": 4.42, "r2SCAN_in_the_large_cell": 4.43}, "below_conduction_band_in_HSE06_eV": 0.04}], "levels_of_metastable_charges_between": [{"transition": "(+1/0)", "above_valence_band_eV": {"HSE06": 4.23, "r2SCAN": 3.43}, "below_conduction_band_in_HSE06_eV": 0.98}, {"transition": "(0/-1)", "above_valence_band_eV": {"HSE06": 3.25, "r2SCAN": 2.53}, "below_conduction_band_in_HSE06_eV": 1.96}], "parts_alone": {"Ga_Zr": {"stable_charges_in_HSE06": [2, 1, 0, -1], "charge_transition_levels": [{"transition": "(+2/+1)", "above_valence_band_eV": {"HSE06": 0.26, "PBE0": 0.63}, "below_conduction_band_in_HSE06_eV": 4.95}, {"transition": "(+1/0)", "above_valence_band_eV": {"HSE06": 0.48, "PBE0": 0.86}, "below_conduction_band_in_HSE06_eV": 4.73}, {"transition": "(0/-1)", "above_valence_band_eV": {"HSE06": 0.78, "PBE0": 1.17, "r2SCAN": 0.15, "r2SCAN_in_the_large_cell": 0.14}, "below_conduction_band_in_HSE06_eV": 4.42}]}, "v_O": {"stable_charges_in_HSE06": [2, 1, 0, -1], "charge_transition_levels": [{"transition": "(+2/+1)", "above_valence_band_eV": {"HSE06": 3.66, "PBE0": 4.04, "r2SCAN": 2.86, "r2SCAN_in_the_large_cell": 2.86}, "below_conduction_band_in_HSE06_eV": 1.55}, {"transition": "(+1/0)", "above_valence_band_eV": {"HSE06": 4.03, "PBE0": 4.41, "r2SCAN": 3.33, "r2SCAN_in_the_large_cell": 3.33}, "below_conduction_band_in_HSE06_eV": 1.18}, {"transition": "(0/-1)", "above_valence_band_eV": {"HSE06": 4.97, "PBE0": 5.37, "r2SCAN": 4.14, "r2SCAN_in_the_large_cell": 4.15}, "below_conduction_band_in_HSE06_eV": 0.24}], "levels_at_or_just_beyond_an_edge_in_HSE06": [{"transition": "(-1/-2)", "above_valence_band_eV": {"HSE06": 5.28, "PBE0": 5.69, "r2SCAN": 4.4, "r2SCAN_in_the_large_cell": 4.41}, "below_conduction_band_in_HSE06_eV": -0.07, "below_conduction_band_in_PBE0_eV": 0.28}]}}, "states": [{"method": "HSE06", "charge": 2, "stable_for_fermi_levels_eV": [0.0, 0.48], "net_spin_μB": 1, "structure": "One Ga lies 0.31 Å from a 7-fold site of Zr, with 5 O at 1.91 to 2.03 Å. A 3-fold site of O is empty, 2.42 Å from the Ga. Of the host's other atoms, these have drawn apart: Zr–O from 2.05 to 2.68 Å. Its largest moments, in μB, are 0.84 on O.", "energy_eV": {"HSE06": 973.241}, "of_which_Kumagai_Oba_correction_eV": -0.019, "nearest_atoms": ["Ga 0.44 0.28 1.09", "O -0.87 -1.04 1.54", "O 1.00 1.76 2.18", "O 1.49 -0.67 -0.23", "O -1.11 1.18 0.27", "O 1.49 -0.73 2.51", "Zr 0.86 -1.94 -1.87", "Zr -2.36 0.86 -1.48", "O -0.12 -0.93 -3.45", "O 1.50 2.05 -0.45", "O -0.95 2.18 -2.06", "O -0.98 -2.80 -2.02", "O -3.21 -0.70 -0.16", "O -2.88 -0.65 -2.78"], "next_state_found": {"method": "HSE06", "higher_by_eV": {"HSE06": 0.09}, "net_spin_μB": 1, "structure": "One Ga lies 0.31 Å from a 7-fold site of Zr, with 5 O at 1.88 to 2.13 Å. A 3-fold site of O is empty, 2.26 Å from the Ga. Its largest moments, in μB, are 0.89 on O."}}, {"method": "HSE06", "charge": 1, "stable_for_fermi_levels_eV": [0.48, 3.74], "net_spin_μB": 0, "structure": "One Ga lies on a 7-fold site of Zr, with 5 O at 1.91 to 2.32 Å. A 3-fold site of O is empty, 2.31 Å from the Ga.", "energy_eV": {"HSE06": 973.718}, "of_which_Kumagai_Oba_correction_eV": -0.074, "nearest_atoms": ["Ga 0.32 0.35 1.05", "O -0.75 -1.14 1.59", "O -1.21 1.32 0.41", "O 1.09 1.69 2.21", "O 1.45 -0.64 -0.23", "Zr 0.96 -1.98 -1.82", "Zr -2.20 0.84 -1.37", "O 1.62 -0.83 2.57", "O 0.00 -1.00 -3.43", "O 1.63 2.02 -0.43", "O -0.87 -2.86 -1.97", "O -0.82 2.12 -2.13", "O -2.74 -0.71 -2.72", "O -3.13 -0.79 -0.12"], "next_state_found": {"method": "HSE06", "higher_by_eV": {"HSE06": 0.04}, "net_spin_μB": 0, "structure": "One Ga lies 0.32 Å from a 7-fold site of Zr, with 5 O at 1.90 to 2.12 Å. A 3-fold site of O is empty, 2.36 Å from the Ga."}}, {"method": "HSE06", "charge": 0, "stable_for_fermi_levels_eV": null, "net_spin_μB": 1, "structure": "One Ga lies 0.40 Å from a 7-fold site of Zr, with 5 O at 1.91 to 2.09 Å. A 3-fold site of O is empty, 2.40 Å from the Ga. Its largest moments, in μB, are 0.29 on Zr, 0.22 on Zr and 0.10 on Ga.", "energy_eV": {"HSE06": 977.945}, "of_which_Kumagai_Oba_correction_eV": 0}, {"method": "HSE06", "charge": -1, "stable_for_fermi_levels_eV": [3.74, 5.05], "net_spin_μB": 0, "structure": "One Ga lies 0.96 Å from a 7-fold site of Zr, with 3 O at 1.94 to 2.44 Å. A 3-fold site of O is empty, 1.23 Å from the Ga.", "energy_eV": {"HSE06": 981.19}, "of_which_Kumagai_Oba_correction_eV": 0.217, "nearest_atoms": ["Ga 0.46 -0.32 0.25", "O 0.06 -2.14 0.83", "O 1.86 0.65 1.42", "Zr -1.70 1.91 0.50", "Zr -1.17 -0.40 -2.24", "O -2.60 0.80 -1.14", "O 0.47 -1.46 -1.91", "O -0.87 1.13 2.32", "O -0.03 1.18 -2.85", "O 2.46 0.89 -1.25", "O 0.07 2.90 0.73", "O -2.29 -1.88 -0.94"]}, {"method": "HSE06", "charge": -2, "stable_for_fermi_levels_eV": [5.05, 5.17], "net_spin_μB": 1, "structure": "One Ga lies between the sites, with 3 O at 1.93 to 2.43 Å. A 7-fold site of Zr is empty, 1.01 Å from the Ga. A 3-fold site of O is empty, 1.19 Å from the Ga. The two empty sites are 2.07 Å apart. Its largest moments, in μB, are 0.43 on Zr.", "energy_eV": {"HSE06": 986.238}, "of_which_Kumagai_Oba_correction_eV": 0.582, "nearest_atoms": ["Ga -0.01 -0.08 0.24", "O -0.33 -1.90 0.81", "Zr -2.07 2.07 0.49", "O 1.46 0.92 1.42", "O 0.07 -1.18 -1.92", "Zr -1.58 -0.12 -2.26", "O 2.61 -1.73 -1.10", "O 2.07 1.16 -1.27", "O -3.06 1.04 -1.20", "O 2.14 -1.70 1.82", "O -0.42 1.43 -2.89", "O -1.29 1.46 2.38", "O -0.29 3.17 0.74", "O -2.68 -1.64 -0.97"], "next_state_found": {"method": "HSE06", "higher_by_eV": {"HSE06": 0.17}, "net_spin_μB": 1, "structure": "One Ga lies 0.86 Å from a 7-fold site of Zr, with 2 O at 1.93 to 2.04 Å. A 3-fold site of O is empty, 1.31 Å from the Ga. Its largest moments, in μB, are 0.28 on Zr, 0.25 on Ga and 0.13 on Zr."}}, {"method": "HSE06", "charge": -3, "stable_for_fermi_levels_eV": [5.17, 5.21], "net_spin_μB": 0, "structure": "One Ga lies between the sites, with 1 O at 1.86 Å and 2 Zr at 2.73 to 2.86 Å. A 7-fold site of Zr is empty, 1.55 Å from the Ga. A 3-fold site of O is empty, 1.07 Å from the Ga. The two empty sites are 2.07 Å apart.", "energy_eV": {"HSE06": 991.404}, "of_which_Kumagai_Oba_correction_eV": 1.098, "nearest_atoms": ["Ga -0.41 -0.18 0.34", "O -0.14 -1.98 0.71", "Zr -1.88 2.12 0.50", "Zr -1.32 -0.05 -2.37", "O 1.73 1.10 1.50", "O 0.29 -1.14 -2.15", "O -2.84 1.07 -1.20", "O 2.82 -1.70 -1.17", "O 2.30 1.25 -1.33", "O 2.32 -1.64 1.76", "O -2.42 -1.57 -1.00", "O -0.09 3.21 0.69", "O -0.22 1.53 -2.96", "O -1.18 1.72 2.50"], "next_state_found": {"method": "HSE06", "higher_by_eV": {"HSE06": 0.25}, "net_spin_μB": 0, "structure": "One Ga lies between the sites, with 2 O at 1.90 to 2.10 Å and 1 Zr at 2.71 Å. A 7-fold site of Zr is empty, 1.22 Å from the Ga. A 3-fold site of O is empty, 1.69 Å from the Ga. The two empty sites are 2.05 Å apart."}}, {"method": "HSE06", "charge": -4, "stable_for_fermi_levels_eV": null, "net_spin_μB": 1, "structure": "One Ga lies between the sites, with 1 O at 1.89 Å and 2 Zr at 2.60 to 2.82 Å. A 3-fold site of O is empty, 1.05 Å from the Ga. A 7-fold site of Zr is empty, 1.59 Å from the Ga. The two empty sites are 2.07 Å apart. Its largest moments, in μB, are 0.24 on Zr, 0.23 on Ga and 0.18 on Zr.", "energy_eV": {"HSE06": 996.72}, "of_which_Kumagai_Oba_correction_eV": 1.746}, {"method": "HSE06", "charge": -5, "stable_for_fermi_levels_eV": null, "net_spin_μB": 0, "structure": "One Ga lies between the sites, with 1 O at 1.92 Å and 2 Zr at 2.50 to 2.87 Å. A 3-fold site of O is empty, 1.08 Å from the Ga. A 7-fold site of Zr is empty, 1.64 Å from the Ga. The two empty sites are 2.07 Å apart.", "energy_eV": {"HSE06": 1002.117}, "of_which_Kumagai_Oba_correction_eV": 2.515}], "search": {"charges_tried": [-7, -6, -5, -4, -3, -2, -1, 0, 1, 2], "r2SCAN_relaxations_in_the_small_cell": 514, "r2SCAN_relaxations_in_the_main_cell": 67, "HSE06_relaxations": 30}, "host_crystal": {"lattice": "relaxed in r²SCAN", "primitive_cell_Å": ["5.1540 0.0000 -0.0098", "0.0000 5.2256 0.0000", "-0.8618 0.0000 5.2606"], "atoms_Å": ["Zr 0.9036 0.2201 1.5249", "Zr 3.3885 5.0055 3.7259", "Zr 3.8195 2.8328 1.0956", "Zr 0.4727 2.3927 4.1552", "O -0.1904 3.8812 2.7459", "O 4.4826 1.3444 2.5049", "O 4.0516 1.2684 5.1352", "O 0.2405 3.9572 0.1156", "O 1.6574 0.8734 3.4432", "O 2.6348 4.3522 1.8076", "O 2.2039 3.4861 4.4379", "O 2.0883 1.7394 0.8129"], "static_permittivity_in_r2SCAN_xx_yy_zz": [22.5, 21.0, 16.8], "supercells": {"small": {"atoms": 72, "nearest_image_Å": 9.6}, "main": {"atoms": 144, "nearest_image_Å": 12.5, "matrix": [[-1, -2, -1], [1, -2, 1], [-2, 1, 1]], "k_point": [0.23, -0.23, 0.208]}, "large": {"atoms": 288, "nearest_image_Å": 16}}}, "notes_on_the_results": {"notes_with_values_in_HSE06_unless_they_name_another_method": ["Ga_Zr(+1) has a state in which atoms of the host have joined or left their sites to take the further holes, which isn't counted. It would lie under the less positive charges for a Fermi level below 1.09 eV. The state that is given lies 0.91 eV above it.", "Ga_Zr(+2) has a state in which atoms of the host have joined or left their sites to take the further holes, which isn't counted. It would lie under the less positive charges for a Fermi level below 0.99 eV. The state that is given lies 1.46 eV above it.", "In HSE06 the host traps a hole by itself, 0.17 eV from the band's edge, so a further one that a defect holds no more than 0.05 eV deeper isn't counted."]}, "run_times": ["search of many r²SCAN relaxations, four at a time, in the small cell, 14 runs (71 to 72 atoms): 615 to 1,602 s each on 16 vCPUs (AMD EPYC, Intel Xeon).", "r²SCAN relaxation, in the main cell, 76 runs: 35 to 712 s each on 8 vCPUs (AMD EPYC, Intel Xeon).", "HSE06 band edges, in the primitive cell (12 atoms): 15 s on 32 vCPUs (AMD EPYC).", "r²SCAN band edges, in the primitive cell, 2 runs (12 atoms): 4 to 33 s each on 32 vCPUs (AMD EPYC).", "HSE06 relaxation, in the main cell, 31 runs: 6 to 19 s each on one H100.", "r²SCAN relaxation, in the large cell, 8 runs: 4 to 11 s each on one H100.", "PBE0 relaxation, in the main cell, 8 runs: 6 to 15 s each on one H100.", "PBE0 band edges, in the primitive cell (12 atoms): 13 s on 32 vCPUs (AMD EPYC)."]}